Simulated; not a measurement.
{"formula": "MgPd6Au8", "space_group": "R-3", "property": "plasma frequency and Fermi velocity", "method": {"name": "r²SCAN", "program": "The DFT code and BoltzTraP2 26.3.1", "known_error": "In our tests on 28 metals, its plasma frequencies missed the measured ones by 13% in the median and were mostly too high, most of all in the magnets Fe and FeSn, at 1.7 and 2.6 times the measured."}, "notes": ["The sums over the Fermi surface are at 300 K, without spin–orbit coupling. The plasma frequency is Drude's, unscreened. All electrons are taken to have one mean free path λ, which isn't calculated. Correlations that make electrons heavier are left out."], "caution": "Some of these results are doubtful; see the notes after them.", "values": {"plasma_frequency_eV": 4.26, "rms_fermi_velocity_1e5_m_per_s": 6.26, "resistivity_times_mean_free_path_1e-16_ohm_m2": 17.9, "lowest_plasma_frequency_eV": 3.99, "highest_plasma_frequency_eV": 4.38, "resistivity_times_mean_free_path_along_best_axis_1e-16_ohm_m2": 16.9, "resistivity_times_mean_free_path_along_worst_axis_1e-16_ohm_m2": 20.2}, "structure": {"cell": {"a": 7.128, "c": 17.1}, "sites": [["Mg", "3a", 0, 0, 0], ["Pd", "18f", 0.0196, 0.2582, 0.7063], ["Au", "6c", 0, 0, 0.4164], ["Au", "18f", 0.0488, 0.7949, 0.1326]], "relaxed_in": "r²SCAN", "starting_structure": "a calculated one from the Alexandria database"}, "ground_state": {"method": "r²SCAN", "program": "dft", "energy_above_hull_meV_per_atom": 92, "magnetic_order": "none"}, "notes_on_the_results": {"notes": ["The plasma frequency is 4.38 eV in the ab plane and 3.99 along c, with a root mean square of 4.26. On their own k-mesh, these sums have 0.30 states per eV and atom at the Fermi level.", "The resistivity times λ is 16.9 × 10⁻¹⁶ Ω m² in the ab plane and 20.2 along c, with a harmonic mean of 17.9.", "A check of the slopes at some points suggests that the interpolation makes the plasma frequency about 4% too low."]}, "run_times": {"this_property": ["r²SCAN single point with band energies, 27 runs (15 atoms, 6×6×6 k-mesh): from 21 s (bands at 56 k-points) to 2.7 min (bands at 705 k-points) on 16 vCPUs, summing to 30 min.", "BoltzTraP2, band interpolation and Boltzmann transport, 5 runs (15 atoms, 7 bands): from 8 s (56 irreducible k-points) to 47 s (2,940 irreducible k-points) on 4 vCPUs (AMD EPYC), summing to 83 s.", "BoltzTraP2, band interpolation and Boltzmann transport (15 atoms, 7 bands, 8,455 irreducible k-points): 3.3 min on 32 vCPUs (AMD EPYC).", "Together these used 9.8 vCPU-hours."]}}